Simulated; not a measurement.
{"formula": "KY(NH2)4", "space_group": "C2/c", "property": "dielectric response", "method": {"name": "r²SCAN perturbation theory, at 0 K", "program": "dft", "known_error": "In our tests against measurements, in r²SCAN, electronic permittivities of main-group and closed-shell compounds were typically 4% too high (65 crystals), but no tested crystal was molecular or hydrogen-bonded."}, "notes": ["Harmonic stretches of bonds to H lie several per cent above the real ones.", "The indices and the reflectance, at normal incidence, hold well below the gap and above the vibrations, and the polarisability is by Clausius and Mossotti's relation. A single permittivity is a mean over directions, and the single index and the reflectance follow from the mean electronic permittivity. The principal indices are listed lowest first, and the birefringence is their spread.", "Tensors have x along a and y in the plane of a and b, and a Born tensor is that of the atom at its site's listed position, with a row for each direction of the field. An element's sites are numbered in the structure's order.", "The listed frequencies are harmonic, at Γ and transverse, with each degenerate set given once, and a negative one is imaginary. Stability away from Γ wasn't calculated.", "The remaining notes are on the crystal's structure and ground state.", "The gap in r²SCAN is typically 20 to 30% too narrow, by our tests."], "caution": "Some of these results are doubtful; see the notes after them.", "structure": {"cell": {"a": 7.233, "b": 16.556, "c": 5.931, "beta": 120.32}, "sites": [["K", "4e", 0, 0.1945, 0.25], ["Y", "4e", 0, 0.434, 0.25], ["N", "8f", 0.2137, 0.4544, 0.7115], ["N", "8f", 0.2115, 0.3349, 0.2036], ["H", "8f", 0.1355, 0.0224, 0.2051], ["H", "8f", 0.1406, 0.1483, 0.7607], ["H", "8f", 0.1488, 0.3059, 0.0282], ["H", "8f", 0.216, 0.416, 0.8477]], "relaxed_in": "r²SCAN", "starting_structure": "a calculated one from the Materials Project"}, "values": {"static_permittivity": null, "electronic_permittivity": 2.76, "ionic_permittivity": null, "refractive_index": 1.66, "principal_refractive_indices": [1.623, 1.68, 1.682], "birefringence": 0.059, "reflectance_below_the_gap": 0.062, "electronic_polarisability_Å3_per_formula_unit": 13.5, "static_permittivity_tensor": null, "electronic_permittivity_tensor": [[2.73, 0, -0.1], [0, 2.82, 0], [-0.1, 0, 2.73]], "born_charges_e": [{"site": "K", "mean": 1.12, "tensor": [[1.05, 0, 0.09], [0, 1.23, 0], [0.09, 0, 1.09]]}, {"site": "Y", "mean": 3.27, "tensor": [[3.2, 0, -0.3], [0, 3.21, 0], [-0.4, 0, 3.39]]}, {"site": "N1", "mean": -1.4, "tensor": [[-1.23, 0.5, 0.25], [0.39, -1.39, -0.13], [0.26, -0.23, -1.59]]}, {"site": "N2", "mean": -1.34, "tensor": [[-1.22, 0.49, 0.01], [0.33, -1.73, 0.25], [0.1, 0.21, -1.07]]}, {"site": "H1", "mean": 0.12, "tensor": [[0.07, -0.15, -0.17], [-0.14, 0.19, -0.03], [-0.14, 0.01, 0.11]]}, {"site": "H2", "mean": 0.1, "tensor": [[-0.15, -0.14, 0.02], [-0.1, 0.22, -0.09], [0, -0.09, 0.23]]}, {"site": "H3", "mean": 0.13, "tensor": [[0.15, 0.01, 0.07], [0.05, 0.3, -0.19], [0.06, -0.16, -0.05]]}, {"site": "H4", "mean": 0.19, "tensor": [[0.24, -0.03, -0.08], [-0.01, 0.2, 0.05], [-0.12, 0.02, 0.14]]}], "infrared_active_frequencies_cm-1": [-97, 77, 121, 129, 147, 156, 168, 181, 223, 240, 279, 293, 331, 333, 341, 347, 362, 404, 407, 409, 445, 451, 520, 543, 635, 640, 714, 1506, 1540, 1553, 1559, 3402, 3402, 3417, 3419, 3495, 3500, 3500, 3502], "permittivity_that_each_adds": null, "other_optical_frequencies_cm-1": [11, 29, 96, 109, 122, 136, 146, 155, 160, 190, 195, 218, 260, 286, 293, 320, 351, 358, 363, 376, 394, 419, 431, 487, 490, 534, 554, 583, 664, 678, 1529, 1529, 1540, 1560, 3401, 3402, 3418, 3419, 3496, 3501, 3501, 3504], "highest_polar_longitudinal_frequency_cm-1": 3502}, "ground_state": {"method": "r²SCAN", "program": "dft", "energy_above_hull_meV_per_atom": 0, "magnetic_order": "none"}, "notes_on_the_results": {"notes": ["The static permittivity is too unsure to count as a result. A vibration at Γ is imaginary, at 97i cm⁻¹, so in r²SCAN the crystal would distort, unless zero-point motion or heat holds it. The ions' response holds only at a minimum. Moving the atoms along the vibration at 97i cm⁻¹ would lower the space group to Cc. From the electrons and the real vibrations alone, the static permittivity would be 8.80 along b, and from 6.42 to 6.63 in the plane of a and c, with a mean of 7.28. That leaves out a polar vibration that came out imaginary or at zero, so a real crystal's value may be far higher for a field along that vibration's dipole.", "The lowest optical vibration's kinetic energy is 50% H, 24% N, 16% K and 11% Y, and the highest one's 92% H.", "By site, the lowest vibration's kinetic energy is 36% H2, 20% N2, 16% K, 12% H3 and 11% Y.", "The structure's symmetry forbids piezoelectricity."]}, "run_times": {"this_property": ["r²SCAN DFPT Γ-point phonons, permittivity and Born charges with their ground state (28 atoms, 40 k-points, further k-points of its own for the field's response): 23 s on 16 vCPUs (AMD EPYC)."]}}